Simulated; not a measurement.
{"property": "binding energies and charge levels of a defect pair", "host": "hafnon, HfSiO₄", "formula": "HfSiO4", "space_group": "I4_1/amd", "defect": "B on a site of Si next to B on a site of Si", "symbol": "B_Si–B_Si", "method": "The defects' values and the gaps are calculated by DFT, and not measured. The main ones are the hybrid HSE06's, with PBE0's and r²SCAN's beside them where those were obtained. The program is the DFT code, a plane-wave PAW code, at 420 eV, with one mean-value k-point in each supercell. In every functional the cell is held at r²SCAN's lattice, and the host's sites and the distances between them are r²SCAN's. At each charge r²SCAN relaxed many starts in the small cell (sites, bonds made or broken, spins and random moves), and the best of those in the main cell. HSE06 then relaxed the best few at the charges that might be stable, with further starts where a carrier might settle on one atom. PBE0, whose gap is wider, relaxed HSE06's lowest states again. Charged cells have Kumagai and Oba's correction (Phys. Rev. B 89, 195205), by our own code, with the static permittivity. Band edges are the perfect crystal's in the same functional, a hybrid's from a coarse mesh plus r²SCAN's change to a fine one, and they aren't shifted to the measured gap. As a check of the size, r²SCAN's lowest structures were relaxed again in the large cell. There is no spin–orbit coupling, dispersion term or vibrational energy. Each run's spin is collinear and fixed. Open shells with no net spin were tried only on dangling bonds in a covalent crystal, or where some moments had turned over by themselves. Holes on separate anions were mostly tried only with parallel spins, so their net spin is undecided.", "known_error": "Against 60 measured levels of pairs, most of them in Si and none a deep one in an oxide, this method's HSE06 missed by 0.09 eV on average and by at most 0.42, so close levels or spins may be in the wrong order, and 14 of the 60 came out metastable or at or beyond a band's edge. Against 18 measured binding energies HSE06 missed by 0.21 eV on average and by at most 0.74, nearly always binding too strongly. Other functionals' values weren't checked against measurements. Levels in wide-gap oxides and nitrides are probably less sure, since they move with the share of exact exchange. The large cell moved about 95% of r²SCAN's levels and bindings by 0.09 eV or less, though it tends to move a layered host's further. Searching 61 defects again, with three times the random moves, found a lower state in HSE06 for 5 of them, by 0.2 to 0.5 eV, and at 7 of 183 stable charges.", "definitions": "The two parts are nearest neighbours of their kinds of site, and an interstitial lies beside its partner or on an atom beside it. A binding energy is the separate parts' energy less the pair's, so it's positive where they attract. At a fixed charge the parts share it in the cheapest way that their counted states allow, which may leave a hole (h⁺) or an electron (e⁻) to the crystal. At a given Fermi level each has its own stable charge, and electrons come and go at that level. A neutral defect is the lowest of its neutral state and its charged ones with their carriers given to the crystal, at the band's edge or self-trapped. Each charge has the lowest sites, shape and spin that were found for it, so a level may join states on unlike sites. Levels are thermodynamic. Stable charges, structures and unlabelled values are HSE06's. A level at or just beyond an edge is of a localised state, and may lie inside the real gap, above all where HSE06's is too narrow. Another functional's values are for the same charges, from its own valence band, and may lie outside its own gap. They're left out where no such state was obtained in it, or its lowest isn't counted. A state isn't counted if a carrier has over 30% of its weight spread on the far half of the atoms, so shallow, hydrogen-like levels are missing, and such a donor or acceptor shows as charged across the gap. Nor is one in which the host breaks down at an extreme charge, by joining its anions with more holes than the parts bring or by further atoms leaving their sites, though most that have a milder charge's shape do count, as do most pairs with v_O at +2. Such states weren't searched in full. A state's energy is its cell's less the perfect cell's, with its electrons exchanged at the valence band's top and no reservoir for its atoms. Its nearest atoms are in Å from its middle. An atom's moment is the spin in its share of the cell, which can be a neighbour's dangling bond's. A small v is a vacancy.", "notes_with_values_in_HSE06_unless_they_name_another_method": ["Some of these results are doubtful; see the notes after them."], "band_gap_eV": {"HSE06": 7.24, "PBE0": 8.02, "r2SCAN": 6.0}, "binding_energies": {"at_fixed_charge": [{"reaction": "B_Si(0) + B_Si(+1) → B_Si–B_Si(+1)", "binding_eV": {"HSE06": 1.76, "r2SCAN": 1.1}}, {"reaction": "B_Si(-1) + B_Si(-1) → B_Si–B_Si(-2)", "binding_eV": {"HSE06": -0.15, "PBE0": -0.15, "r2SCAN": -0.15, "r2SCAN_in_the_large_cell": -0.14}}], "by_fermi_level_in_HSE06": [{"fermi_level": "the valence band's top", "reaction": "B_Si(+1) + B_Si(+1) + e⁻ → B_Si–B_Si(+1)", "doubt": "Undecided, since in HSE06 it would move by -2.5 eV with the rearranged states that aren't counted.", "binding_eV": {"HSE06": 1.12}}, {"fermi_level": "mid-gap", "reaction": "B_Si(-1) + B_Si(-1) → B_Si–B_Si(-2)", "binding_eV": {"HSE06": -0.15}}, {"fermi_level": "the conduction band's bottom", "reaction": "B_Si(-1) + B_Si(-1) → B_Si–B_Si(-2)", "binding_eV": {"HSE06": -0.15}}], "between_neutral_defects_in_HSE06": {"binding_eV": {"HSE06": 0.68}, "with_their_carriers_in_the_crystal": []}}, "stable_charges_in_HSE06": [1, -2], "charge_transition_levels": [{"transition": "(+1/-2)", "above_valence_band_eV": {"HSE06": 1.62, "r2SCAN": 0.74}, "below_conduction_band_in_HSE06_eV": 5.62}], "levels_of_metastable_charges_between": [{"transition": "(+1/0)", "above_valence_band_eV": {"HSE06": 1.73, "r2SCAN": 0.88}, "below_conduction_band_in_HSE06_eV": 5.51}, {"transition": "(0/-1)", "above_valence_band_eV": {"HSE06": 1.74, "r2SCAN": 0.48}, "below_conduction_band_in_HSE06_eV": 5.5}, {"transition": "(-1/-2)", "above_valence_band_eV": {"HSE06": 1.39, "r2SCAN": 0.85}, "below_conduction_band_in_HSE06_eV": 5.85}], "parts_alone": {"B_Si": {"stable_charges_in_HSE06": [1, 0, -1], "charge_transition_levels": [{"transition": "(+1/0)", "above_valence_band_eV": {"HSE06": 0.65, "PBE0": 1.03, "r2SCAN": -0.08, "r2SCAN_in_the_large_cell": -0.09}, "below_conduction_band_in_HSE06_eV": 6.59}, {"transition": "(0/-1)", "above_valence_band_eV": {"HSE06": 1.15, "PBE0": 1.55, "r2SCAN": 0.52, "r2SCAN_in_the_large_cell": 0.52}, "below_conduction_band_in_HSE06_eV": 6.09}]}}, "states": [{"method": "HSE06", "charge": 2, "stable_for_fermi_levels_eV": null, "net_spin_μB": 2, "structure": "One B lies 0.36 Å from a 4-fold site of Si, with 4 O at 1.38 to 1.52 Å. One B lies on a 4-fold site of Si, with 4 O at 1.41 to 1.55 Å. Those two atoms are 3.38 Å apart. Of the host's other atoms, these have drawn together: O–O from 2.43 to 1.50 Å. Its largest moments, in μB, are 0.86 on O and 0.85 on O.", "energy_eV": {"HSE06": 967.888}, "of_which_Kumagai_Oba_correction_eV": 0.275}, {"method": "HSE06", "charge": 1, "stable_for_fermi_levels_eV": [0.0, 1.62], "net_spin_μB": 1, "structure": "One O lies between the sites, with 1 O at 1.30 Å and 1 Hf at 2.14 Å. One B lies 0.52 Å from a 4-fold site of Si, with 3 O at 1.38 to 1.39 Å. One B lies 0.58 Å from a 4-fold site of Si, with 3 O at 1.39 Å. A 3-fold site of O is empty, 1.05 Å from the O, 2.13 Å from the B and 3.57 Å from the B. Its largest moments, in μB, are 0.52 on O and 0.41 on O.", "energy_eV": {"HSE06": 967.004}, "of_which_Kumagai_Oba_correction_eV": 0.028, "nearest_atoms": ["O 0.63 0.30 0.61", "B -0.03 -1.90 -0.16", "B -0.55 1.85 -1.65", "O 1.14 1.28 -0.07", "O -0.03 -2.45 1.11", "O -1.17 -1.59 -0.89", "O -0.19 2.96 -2.38", "O -0.24 0.70 -2.37", "O 1.09 -1.68 -0.95", "O -1.22 1.89 -0.43", "Hf -0.11 2.02 1.64", "Hf -0.04 -1.54 3.16", "O -0.05 0.60 3.39", "O 2.04 1.93 2.03", "Hf -0.06 -1.44 -2.81", "O 3.29 -0.26 0.55", "Hf -0.07 1.83 -4.32", "O -2.08 -1.42 2.67", "O 2.00 -1.43 2.68", "O -2.17 1.84 -3.97", "O -0.07 -3.56 -2.48"], "next_state_found": {"method": "HSE06", "higher_by_eV": {"HSE06": 1.34}, "net_spin_μB": 1, "structure": "One B lies 0.37 Å from a 4-fold site of Si, with 4 O at 1.38 to 1.52 Å. One B lies on a 4-fold site of Si, with 4 O at 1.46 to 1.61 Å. Those two atoms are 3.56 Å apart. Of the host's other atoms, these have drawn together: O–O from 2.43 to 1.50 Å. Its largest moments, in μB, are 0.86 on O."}}, {"method": "HSE06", "charge": 0, "stable_for_fermi_levels_eV": null, "net_spin_μB": 0, "structure": "One O lies between the sites, with 1 O at 1.45 Å and 1 Hf at 2.00 Å. One B lies 0.43 Å from a 4-fold site of Si, with 3 O at 1.39 Å. One B lies 0.45 Å from a 4-fold site of Si, with 3 O at 1.40 to 1.41 Å. A 3-fold site of O is empty, 1.03 Å from the O, 2.05 Å from the B and 3.49 Å from the B.", "energy_eV": {"HSE06": 968.735}, "of_which_Kumagai_Oba_correction_eV": 0}, {"method": "HSE06", "charge": -1, "stable_for_fermi_levels_eV": null, "net_spin_μB": 1, "structure": "One B lies on a 4-fold site of Si, with 4 O at 1.44 to 1.63 Å. One B lies on a 4-fold site of Si, with 4 O at 1.50 Å. Those two atoms are 3.67 Å apart. Its largest moments, in μB, are 0.85 on O.", "energy_eV": {"HSE06": 970.476}, "of_which_Kumagai_Oba_correction_eV": 0.224}, {"method": "HSE06", "charge": -2, "stable_for_fermi_levels_eV": [1.62, 7.24], "net_spin_μB": 0, "structure": "One B lies on a 4-fold site of Si, with 4 O at 1.49 to 1.50 Å. One B lies on a 4-fold site of Si, with 4 O at 1.49 to 1.50 Å. Those two atoms are 3.64 Å apart.", "energy_eV": {"HSE06": 971.869}, "of_which_Kumagai_Oba_correction_eV": 0.695, "nearest_atoms": ["B 0.00 -1.66 0.75", "B 0.00 1.66 -0.75", "O 0.00 -0.53 1.72", "O 0.00 0.53 -1.72", "O 1.14 -1.66 -0.22", "O -1.14 1.66 0.22", "O 0.00 2.80 -1.73", "O -1.15 -1.66 -0.22", "O 0.00 -2.80 1.73", "O 1.15 1.66 0.22", "Hf 0.00 -1.55 -2.05", "Hf 0.00 1.55 2.05", "Hf 0.00 -1.63 3.59", "Hf 0.00 1.63 -3.60"]}, {"method": "HSE06", "charge": -3, "stable_for_fermi_levels_eV": null, "net_spin_μB": 1, "structure": "One B lies on a 4-fold site of Si, with 4 O at 1.48 to 1.50 Å. One B lies 0.93 Å from a 4-fold site of Si, with 3 O at 1.43 to 1.45 Å. Those two atoms are 3.92 Å apart. Its largest moments, in μB, are 0.38 on B and 0.17 on Si.", "energy_eV": {"HSE06": 980.277}, "of_which_Kumagai_Oba_correction_eV": 1.424}, {"method": "HSE06", "charge": -4, "stable_for_fermi_levels_eV": null, "net_spin_μB": 0, "structure": "One B lies on a 4-fold site of Si, with 4 O at 1.48 to 1.50 Å. One B lies between the sites, with 3 O at 1.47 to 1.54 Å and 1 Si at 2.06 Å. A 4-fold site of Si is empty, 3.62 Å from the B and 1.16 Å from the B. Those two atoms are 4.00 Å apart.", "energy_eV": {"HSE06": 986.636}, "of_which_Kumagai_Oba_correction_eV": 2.368}, {"method": "HSE06", "charge": -5, "stable_for_fermi_levels_eV": null, "net_spin_μB": 1, "structure": "One B lies between the sites, with 2 O at 1.42 Å and 1 Si at 2.04 Å. One B lies on a 4-fold site of Si, with 4 O at 1.46 to 1.51 Å. A 4-fold site of Si is empty, 1.61 Å from the B and 3.68 Å from the B. Those two atoms are 3.49 Å apart. Its largest moments, in μB, are 0.36 on Hf and 0.26 on B.", "energy_eV": {"HSE06": 995.001}, "of_which_Kumagai_Oba_correction_eV": 3.515}, {"method": "HSE06", "charge": -6, "stable_for_fermi_levels_eV": null, "net_spin_μB": 0, "structure": "One B lies between the sites, with 3 O at 1.48 to 1.55 Å and 1 Si at 2.07 Å. One B lies between the sites, with 3 O at 1.48 to 1.54 Å and 1 Si at 2.05 Å. A 4-fold site of Si is empty, 1.16 Å from the B and 6.49 Å from the B. A 4-fold site of Si is empty, 4.71 Å from the B and 1.16 Å from the B. The two empty sites are 5.53 Å apart. Those two atoms are 5.57 Å apart.", "energy_eV": {"HSE06": 1002.062}, "of_which_Kumagai_Oba_correction_eV": 4.714}], "search": {"charges_tried": [-6, -5, -4, -3, -2, -1, 0, 1, 2], "r2SCAN_relaxations_in_the_small_cell": 519, "r2SCAN_relaxations_in_the_main_cell": 67, "HSE06_relaxations": 54}, "host_crystal": {"lattice": "relaxed in r²SCAN", "primitive_cell_Å": ["3.2908 3.2908 2.9857", "-3.2908 -3.2908 2.9857", "3.2908 -3.2908 -2.9857"], "atoms_Å": ["Hf 0.0000 -1.6454 0.7464", "Hf 3.2908 -1.6454 2.2393", "Si 3.2908 -1.6454 -0.7464", "Si 0.0000 -1.6454 3.7321", "O 3.2908 -2.8605 -1.8219", "O 0.0000 -0.4302 4.8076", "O 1.2151 -1.6454 2.6566", "O 2.0756 -1.6454 0.3291", "O 0.0000 -3.7210 1.1637", "O 3.2908 0.4302 1.8219", "O -1.2151 -1.6454 2.6566", "O 4.5059 -1.6454 0.3291"], "static_permittivity_in_r2SCAN_xx_yy_zz": [11.6, 11.6, 11.6], "supercells": {"small": {"atoms": 96, "nearest_image_Å": 11.1}, "main": {"atoms": 180, "nearest_image_Å": 13.7, "matrix": [[3, 1, 1], [-1, 0, 2], [-2, -3, -2]], "k_point": [0.23, -0.23, 0.25]}, "large": {"atoms": 360, "nearest_image_Å": 15.9}}}, "notes_on_the_results": {"notes_with_values_in_HSE06_unless_they_name_another_method": ["B_Si–B_Si(+1) has more of the host's atoms off their sites than at -2, so its further carriers may be held by the rearranged host as much as by the defect.", "B_Si–B_Si(+1) wasn't searched in full, and its shape wasn't carried to further charges.", "B_Si–B_Si(0) has more of the host's atoms off their sites than at -2, so its further carriers may be held by the rearranged host as much as by the defect.", "As the cell gives it, B_Si would also take the charge -3 within 0.3 eV of the conduction band. That isn't counted, as those electrons may be the host's own, and so may those of any level as near to that band.", "B_Si(+2) has a state in which atoms of the host have joined or left their sites to take the further holes, which isn't counted. It would lie under the less positive charges for a Fermi level below 0.96 eV."]}, "run_times": ["search of many r²SCAN relaxations, four at a time, in the small cell, 10 runs (96 atoms): 1,070 to 4,410 s each on 16 vCPUs (AMD EPYC).", "r²SCAN relaxation, in the main cell, 68 runs: 76 to 694 s each on 8 vCPUs (AMD EPYC, Intel Xeon).", "HSE06 band edges, in the primitive cell (12 atoms): 20 s on 32 vCPUs (AMD EPYC).", "r²SCAN band edges, in the primitive cell, 2 runs (12 atoms): 6 to 15 s each on 32 vCPUs (AMD EPYC).", "HSE06 relaxation, in the main cell, 55 runs: 7 to 50 s each on one H100.", "r²SCAN relaxation, in the large cell, 6 runs: 5 to 14 s each on one H100.", "PBE0 relaxation, in the main cell, 6 runs: 6 to 15 s each on one H100.", "PBE0 band edges, in the primitive cell (12 atoms): 15 s on 32 vCPUs (AMD EPYC)."]}